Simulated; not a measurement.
{"formula": "Ca2Au7Ga", "space_group": "P-4m2", "property": "optical response and colour of a metal", "method": {"name": "r²SCAN", "program": "dft", "known_error": "In our tests on 21 metals, its reflectance near 633 nm missed the measured one by 4 percentage points in the median, but by 19 to 28 in copper, TiN and AuAl₂, and in an earlier test by 38 in VN."}, "notes": ["The spectrum is that of independent particles, without local fields or spin–orbit coupling. The free electrons' damping isn't calculated, but taken as 0.1 eV. The transitions between bands are smeared by 0.1 eV, and their lifetimes, which would smooth peaks and dips, are left out.", "A reflectance is a flat surface's at normal incidence, and the colour is that of its mirror reflection in daylight. They and ε are means over polarisations. The film is free-standing and has that mean ε, and the sunlight is AM1.5G. The sphere is far smaller than the wavelength, and a value for a range is a mean over photon energy.", "r²SCAN puts the filled d bands of Au too high, so any transitions from them begin too low, in a true metal by some tenths of an eV.", "The lowest plasmon is taken as the first energy at which ε₁ rises through zero with an ε₂ under 2, or under 5 if that zero is sharp. The strongest peak of energy loss can lie far higher. Over 8 eV ε₁ often grazes zero, so the plasmon can be many eV wide, and another zero could have counted. Its energy hasn't been tested against measurement."], "structure": {"cell": {"a": 3.972, "c": 13.284}, "sites": [["Ca", "2g", 0, 0.5, 0.2485], ["Au", "1a", 0, 0, 0], ["Au", "1b", 0.5, 0.5, 0], ["Au", "1c", 0.5, 0.5, 0.5], ["Au", "2g", 0, 0.5, 0.6457], ["Au", "2g", 0, 0.5, 0.8478], ["Ga", "1d", 0, 0, 0.5]], "relaxed_in": "r²SCAN", "starting_structure": "a calculated one from the Alexandria database"}, "values": {"unscreened_plasma_energy_of_free_electrons_eV": 4.55, "least_unscreened_plasma_energy_over_polarisations_eV": 4.46, "polarisation_of_plasmon_and_onset": "none, as they are those of the mean ε", "lowest_plasmon_eV": 9.84, "interband_onset_eV": null, "reflectance_percent": {"450 nm": 44, "550 nm": 60, "633 nm": 67, "650 nm": 67}, "permittivity_at_633_nm": {"ε1": -10, "ε2": 11}, "interband_ε2": {"0.5 eV": 110, "0.75 eV": 66, "1 eV": 35, "1.25 eV": 23, "1.5 eV": 17, "2 eV": 9.9, "3 eV": 8.0, "5 eV": 5.3}, "plasmonic_quality_−ε1/ε2_at_633_nm": 0.95, "colour_CIELAB": {"L*": 81, "a*": 2, "b*": 15, "C*": 16}, "sunlight_absorbed_by_an_opaque_piece_percent": 33, "daylight_through_a_10_nm_film_percent": 42, "width_of_hyperbolic_range_eV": 0.0, "absorption_of_a_small_sphere_in_water_um2_per_um3": {"400 to 700 nm": 29, "700 to 1350 nm": 4.5}, "mean_interband_ε2_from_800_to_2500_nm": 44}, "ground_state": {"method": "r²SCAN", "program": "dft", "energy_above_hull_meV_per_atom": 75, "magnetic_order": "none"}, "notes_on_the_results": {"notes": ["The free electrons' plasma energy is 4.55 eV (4.5 across c and 4.7 along c). The mean ε₁ first rises through zero at 7.78 eV, but with an ε₂ of 2.7 that is too damped to count as a plasmon. With such a loss a zero counts only if its width is under a fifth of its energy, and this one's width is 4.11 eV. The lowest zero that is sharp, or has little loss, is the plasmon at 9.84 eV.", "The mean ε₂ of the transitions between bands is already over 1 at 0.3 eV, the lowest energy that is looked at, so no onset is given. A clear window, in which it stays under 1 just above the plasmon, is looked for only where the plasmon lies under 5 eV.", "At 633 nm, depending on the polarisation, it reflects 64% across c and 74% along c, a contrast of 10 points.", "The absorption of a small sphere of it in water has no strong, clear peak between 0.5 and 5 eV, but rises to 80 μm² per μm³ by 5 eV. The sphere's plasmon needs ε₁ near −3.5 and a small ε₂.", "From 7.67 eV to 8 eV, the highest that is looked at, ε₁ is negative for one polarisation and positive for another, and that is the widest of several such stretches. But to count as hyperbolic it has to be larger in size than ε₂ in both, and no such range is 0.05 eV wide. Within that stretch it comes nearest at 7.99 eV, where ε is 0.28 + 2.8i across c and −0.34 + 2.6i along c."]}, "run_times": {"this_property": ["r²SCAN single point with independent-particle optics (10 atoms, 288 k-points, 155 bands, k·p interpolation between the k-points): 4.2 min on 4 vCPUs (Intel Xeon)."]}}